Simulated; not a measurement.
{"material": "amorphous Tb₀.₉Sc₀.₁O₁.₅ on 4H-SiC", "family": "amorphous insulators on GaN and silicon carbide", "design": {"channel": "4H-SiC", "host": "Tb", "guest": "Sc", "share": 0.1, "nitrogen": 0}, "what": "one periodic stack of amorphous Tb₀.₉Sc₀.₁O₁.₅ and 4H-SiC(0001), with two interfaces", "formula": "Sc4Tb34C120H24O69Si120", "method": "Quenched from the melt with the learned potential PET-MAD, and partly relaxed in r²SCAN (our DFT code) with the channel's inner planes held. The barriers use this stack's line-up, HSE06 edges for the channel, and dielectric-dependent PBE0 edges for the vibrating glass. The channel is two mirrored halves, whose backs are capped with hydrogen and face each other across a gap.", "check_against_measurements": {"summary": "Barriers for holes were compared with 18 photoemission values from three groups, mostly of simple oxides on GaN. A change of insulator within one group's values was 0.63 eV off, against 1.03 eV for predicting no change, but among the metal oxides alone it was hardly better than predicting no change. Barriers for electrons failed the same check (1.6 eV off, no better than no change), and oxynitrides, the interface's own dipole and the other properties are unchecked.", "properties": {"barrier for holes": {"bar": "missed, with an error in a change of 0.63 eV, where 0.5 was allowed and predicting no change gives 1.03", "least_change_taken_as_resolved": "0.65 eV"}}, "failed": {"barrier for electrons": "an error in a change of 1.63 eV, against a bar of 0.50 and 1.60 for predicting no change"}}, "known_limit": "Against 12 measured cases on GaN and SiC, ten of this method's conduction edges were within about 0.8 eV, as often high as low. MgO's was about 3 eV too low, and that of an oxide of Al and Ti 1.5 eV too high. So a change in the barrier for electrons between insulators was no better than predicting none. Where our DFT code holds a lanthanide's 4f shell in the core, it uses pslibrary's PAW files with an added f projector. That projector was set by agreement with VASP, so a repeat in VASP isn't wholly independent.", "caveats": ["The learned potential treated Tb as Y. DFT has Tb with its 4f shell in the core, so the edges leave out any 4f levels.", "By our own rule, a cell is partly crystallised if its cations' strongest Bragg peak is over half a perfect crystal's. Glassy ones have 0.15 to 0.4 of it, and some lie between.", "The hybrid's gaps of these glasses can miss those of real films by about 2 eV either way. Silica's is 9.9 eV against a measured 8.9 (Afanas'ev and Stesmans, 2000), and MgO's barriers on GaN are 2.3 eV for holes and 0.1 for electrons, against a measured 1.2 and 2.8 (Supardan and colleagues, 2019)."], "quench_ps": 13.8, "partly_crystallised": false, "strongest_bragg_peak_of_the_cations": 0.4, "barriers_ev": {"electrons": -0.223, "holes": 2.491}, "r2scan_gap_at_one_k_point_ev": 2.055, "largest_force_left_ev_angstrom": 0.166, "structure_from_learned_potential": {"lattice_angstrom": [[9.228, 5.328, 0.0], [-9.228, 5.328, 0.0], [0.0, 0.0, 46.023]], "sites_fractional": [["Si", 0.9943, 0.4951, 0.5953], ["Si", 0.1663, 0.8397, 0.598], ["Si", 0.9987, 0.0013, 0.5953], ["Si", 0.1655, 0.3351, 0.5961], ["Si", 0.3315, 0.6673, 0.5963], ["Si", 0.3339, 0.1711, 0.5979], ["Si", 0.4975, 0.5076, 0.5962], ["Si", 0.6722, 0.835, 0.5963], ["Si", 0.4977, 0.9972, 0.5965], ["Si", 0.6671, 0.3337, 0.5933], ["Si", 0.8305, 0.663, 0.5955], ["Si", 0.8344, 0.1661, 0.5942], ["C", 0.1645, 0.6693, 0.5837], ["C", 0.3329, 0.0026, 0.5834], ["C", 0.1674, 0.1681, 0.5825], ["C", 0.3308, 0.502, 0.5821], ["C", 0.501, 0.8322, 0.583], ["C", 0.4988, 0.3375, 0.5829], ["C", 0.667, 0.6678, 0.5817], ["C", 0.8333, 1.0, 0.5811], ["C", 0.6646, 0.1642, 0.5817], ["C", 0.8327, 0.5, 0.5808], ["C", 0.9987, 0.8329, 0.5829], ["C", 0.9996, 0.3333, 0.5812], ["Si", 0.1664, 0.6676, 0.5416], ["Si", 0.3329, 0.0004, 0.5416], ["Si", 0.167, 0.1669, 0.5413], ["Si", 0.3329, 0.5004, 0.541], ["Si", 0.5003, 0.833, 0.5413], ["Si", 0.4991, 0.334, 0.5412], ["Si", 0.6666, 0.6669, 0.5409], ["Si", 0.8332, 0.9997, 0.5405], ["Si", 0.666, 0.1657, 0.5407], ["Si", 0.8334, 0.5003, 0.5403], ["Si", 0.0001, 0.8332, 0.5413], ["Si", 0.0001, 0.3334, 0.5406], ["C", 0.1667, 0.5, 0.5272], ["C", 0.3333, 0.8333, 0.5272], ["C", 0.1667, 1.0, 0.5272], ["C", 0.3333, 0.3333, 0.5272], ["C", 0.5, 0.6667, 0.5272], ["C", 0.5, 0.1667, 0.5272], ["C", 0.6667, 0.5, 0.5272], ["C", 0.8333, 0.8333, 0.5272], ["C", 0.6667, 1.0, 0.5272], ["C", 0.8333, 0.3333, 0.5272], ["C", 0.0, 0.6667, 0.5272], ["C", 0.0, 0.1667, 0.5272], ["Si", 0.1667, 0.5, 0.486], ["Si", 0.3333, 0.8333, 0.486], ["Si", 0.1667, 1.0, 0.486], ["Si", 0.3333, 0.3333, 0.486], ["Si", 0.5, 0.6667, 0.486], ["Si", 0.5, 0.1667, 0.486], ["Si", 0.6667, 0.5, 0.486], ["Si", 0.8333, 0.8333, 0.486], ["Si", 0.6667, 1.0, 0.486], ["Si", 0.8333, 0.3333, 0.486], ["Si", 0.0, 0.6667, 0.486], ["Si", 0.0, 0.1667, 0.486], ["C", 0.1667, 0.6667, 0.4723], ["C", 0.3333, 0.0, 0.4723], ["C", 0.1667, 0.1667, 0.4723], ["C", 0.3333, 0.5, 0.4723], ["C", 0.5, 0.8333, 0.4723], ["C", 0.5, 0.3333, 0.4723], ["C", 0.6667, 0.6667, 0.4723], ["C", 0.8333, 0.0, 0.4723], ["C", 0.6667, 0.1667, 0.4723], ["C", 0.8333, 0.5, 0.4723], ["C", 0.0, 0.8333, 0.4723], ["C", 0.0, 0.3333, 0.4723], ["Si", 0.1667, 0.6667, 0.4313], ["Si", 0.3333, 0.0, 0.4313], ["Si", 0.1667, 0.1667, 0.4313], ["Si", 0.3333, 0.5, 0.4313], ["Si", 0.5, 0.8333, 0.4313], ["Si", 0.5, 0.3333, 0.4313], ["Si", 0.6667, 0.6667, 0.4313], ["Si", 0.8333, 0.0, 0.4313], ["Si", 0.6667, 0.1667, 0.4313], ["Si", 0.8333, 0.5, 0.4313], ["Si", 0.0, 0.8333, 0.4313], ["Si", 0.0, 0.3333, 0.4313], ["C", 1.0, 0.5, 0.4178], ["C", 0.1667, 0.8333, 0.4178], ["C", 0.0, 0.0, 0.4178], ["C", 0.1667, 0.3333, 0.4178], ["C", 0.3333, 0.6667, 0.4178], ["C", 0.3333, 0.1667, 0.4178], ["C", 0.5, 0.5, 0.4178], ["C", 0.6667, 0.8333, 0.4178], ["C", 0.5, 1.0, 0.4178], ["C", 0.6667, 0.3333, 0.4178], ["C", 0.8333, 0.6667, 0.4178], ["C", 0.8333, 0.1667, 0.4178], ["Si", 1.0, 0.5, 0.3766], ["Si", 0.1667, 0.8333, 0.3766], ["Si", 0.0, 0.0, 0.3766], ["Si", 0.1667, 0.3333, 0.3766], ["Si", 0.3333, 0.6667, 0.3766], ["Si", 0.3333, 0.1667, 0.3766], ["Si", 0.5, 0.5, 0.3766], ["Si", 0.6667, 0.8333, 0.3766], ["Si", 0.5, 1.0, 0.3766], ["Si", 0.6667, 0.3333, 0.3766], ["Si", 0.8333, 0.6667, 0.3766], ["Si", 0.8333, 0.1667, 0.3766], ["C", 0.1667, 0.6667, 0.3629], ["C", 0.3333, 0.0, 0.3629], ["C", 0.1667, 0.1667, 0.3629], ["C", 0.3333, 0.5, 0.3629], ["C", 0.5, 0.8333, 0.3629], ["C", 0.5, 0.3333, 0.3629], ["C", 0.6667, 0.6667, 0.3629], ["C", 0.8333, 0.0, 0.3629], ["C", 0.6667, 0.1667, 0.3629], ["C", 0.8333, 0.5, 0.3629], ["C", 0.0, 0.8333, 0.3629], ["C", 0.0, 0.3333, 0.3629], ["H", 0.1667, 0.6667, 0.3397], ["H", 0.3333, 0.0, 0.3397], ["H", 0.1667, 0.1667, 0.3397], ["H", 0.3333, 0.5, 0.3397], ["H", 0.5, 0.8333, 0.3397], ["H", 0.5, 0.3333, 0.3397], ["H", 0.6667, 0.6667, 0.3397], ["H", 0.8333, 0.0, 0.3397], ["H", 0.6667, 0.1667, 0.3397], ["H", 0.8333, 0.5, 0.3397], ["H", 0.0, 0.8333, 0.3397], ["H", 0.0, 0.3333, 0.3397], ["Si", 0.005, 0.5096, 0.0002], ["Si", 0.1737, 0.8366, 0.0001], ["Si", 0.0004, 0.9995, 0.9978], ["Si", 0.1659, 0.3365, 0.9977], ["Si", 0.3359, 0.6669, 0.9995], ["Si", 0.3324, 0.172, 0.9994], ["Si", 0.5067, 0.5055, 0.001], ["Si", 0.666, 0.836, 0.999], ["Si", 0.4991, 0.0066, 0.9985], ["Si", 0.6683, 0.3383, 0.0008], ["Si", 0.8359, 0.6704, 0.0009], ["Si", 0.8345, 0.1711, 0.0009], ["C", 0.1722, 0.6706, 0.014], ["C", 0.335, 0.0059, 0.0135], ["C", 0.1639, 0.1685, 0.0122], ["C", 0.3353, 0.5006, 0.013], ["C", 0.4999, 0.8378, 0.0125], ["C", 0.5009, 0.3361, 0.0139], ["C", 0.6703, 0.6723, 0.0141], ["C", 0.8352, 0.0024, 0.0127], ["C", 0.6665, 0.1695, 0.0133], ["C", 0.8353, 0.5036, 0.0141], ["C", 0.0044, 0.8365, 0.013], ["C", 0.002, 0.3388, 0.0132], ["Si", 0.1679, 0.6674, 0.0548], ["Si", 0.3337, 0.001, 0.0545], ["Si", 0.1657, 0.1668, 0.0539], ["Si", 0.3333, 0.4998, 0.0543], ["Si", 0.4998, 0.8343, 0.0541], ["Si", 0.4999, 0.3336, 0.0548], ["Si", 0.6673, 0.6678, 0.0549], ["Si", 0.834, 0.0002, 0.0542], ["Si", 0.6662, 0.1667, 0.0546], ["Si", 0.8336, 0.5005, 0.0549], ["Si", 0.001, 0.8344, 0.0544], ["Si", 0.0008, 0.3344, 0.0544], ["C", 0.1667, 0.5, 0.0683], ["C", 0.3333, 0.8333, 0.0683], ["C", 0.1667, 1.0, 0.0683], ["C", 0.3333, 0.3333, 0.0683], ["C", 0.5, 0.6667, 0.0683], ["C", 0.5, 0.1667, 0.0683], ["C", 0.6667, 0.5, 0.0683], ["C", 0.8333, 0.8333, 0.0683], ["C", 0.6667, 1.0, 0.0683], ["C", 0.8333, 0.3333, 0.0683], ["C", 0.0, 0.6667, 0.0683], ["C", 0.0, 0.1667, 0.0683], ["Si", 0.1667, 0.5, 0.1094], ["Si", 0.3333, 0.8333, 0.1094], ["Si", 0.1667, 1.0, 0.1094], ["Si", 0.3333, 0.3333, 0.1094], ["Si", 0.5, 0.6667, 0.1094], ["Si", 0.5, 0.1667, 0.1094], ["Si", 0.6667, 0.5, 0.1094], ["Si", 0.8333, 0.8333, 0.1094], ["Si", 0.6667, 1.0, 0.1094], ["Si", 0.8333, 0.3333, 0.1094], ["Si", 0.0, 0.6667, 0.1094], ["Si", 0.0, 0.1667, 0.1094], ["C", 0.1667, 0.6667, 0.1231], ["C", 0.3333, 0.0, 0.1231], ["C", 0.1667, 0.1667, 0.1231], ["C", 0.3333, 0.5, 0.1231], ["C", 0.5, 0.8333, 0.1231], ["C", 0.5, 0.3333, 0.1231], ["C", 0.6667, 0.6667, 0.1231], ["C", 0.8333, 0.0, 0.1231], ["C", 0.6667, 0.1667, 0.1231], ["C", 0.8333, 0.5, 0.1231], ["C", 0.0, 0.8333, 0.1231], ["C", 0.0, 0.3333, 0.1231], ["Si", 0.1667, 0.6667, 0.1641], ["Si", 0.3333, 0.0, 0.1641], ["Si", 0.1667, 0.1667, 0.1641], ["Si", 0.3333, 0.5, 0.1641], ["Si", 0.5, 0.8333, 0.1641], ["Si", 0.5, 0.3333, 0.1641], ["Si", 0.6667, 0.6667, 0.1641], ["Si", 0.8333, 0.0, 0.1641], ["Si", 0.6667, 0.1667, 0.1641], ["Si", 0.8333, 0.5, 0.1641], ["Si", 0.0, 0.8333, 0.1641], ["Si", 0.0, 0.3333, 0.1641], ["C", 1.0, 0.5, 0.1777], ["C", 0.1667, 0.8333, 0.1777], ["C", 0.0, 0.0, 0.1777], ["C", 0.1667, 0.3333, 0.1777], ["C", 0.3333, 0.6667, 0.1777], ["C", 0.3333, 0.1667, 0.1777], ["C", 0.5, 0.5, 0.1777], ["C", 0.6667, 0.8333, 0.1777], ["C", 0.5, 1.0, 0.1777], ["C", 0.6667, 0.3333, 0.1777], ["C", 0.8333, 0.6667, 0.1777], ["C", 0.8333, 0.1667, 0.1777], ["Si", 1.0, 0.5, 0.2188], ["Si", 0.1667, 0.8333, 0.2188], ["Si", 0.0, 0.0, 0.2188], ["Si", 0.1667, 0.3333, 0.2188], ["Si", 0.3333, 0.6667, 0.2188], ["Si", 0.3333, 0.1667, 0.2188], ["Si", 0.5, 0.5, 0.2188], ["Si", 0.6667, 0.8333, 0.2188], ["Si", 0.5, 1.0, 0.2188], ["Si", 0.6667, 0.3333, 0.2188], ["Si", 0.8333, 0.6667, 0.2188], ["Si", 0.8333, 0.1667, 0.2188], ["C", 0.1667, 0.6667, 0.2325], ["C", 0.3333, 0.0, 0.2325], ["C", 0.1667, 0.1667, 0.2325], ["C", 0.3333, 0.5, 0.2325], ["C", 0.5, 0.8333, 0.2325], ["C", 0.5, 0.3333, 0.2325], ["C", 0.6667, 0.6667, 0.2325], ["C", 0.8333, 0.0, 0.2325], ["C", 0.6667, 0.1667, 0.2325], ["C", 0.8333, 0.5, 0.2325], ["C", 0.0, 0.8333, 0.2325], ["C", 0.0, 0.3333, 0.2325], ["H", 0.1667, 0.6667, 0.2558], ["H", 0.3333, 0.0, 0.2558], ["H", 0.1667, 0.1667, 0.2558], ["H", 0.3333, 0.5, 0.2558], ["H", 0.5, 0.8333, 0.2558], ["H", 0.5, 0.3333, 0.2558], ["H", 0.6667, 0.6667, 0.2558], ["H", 0.8333, 0.0, 0.2558], ["H", 0.6667, 0.1667, 0.2558], ["H", 0.8333, 0.5, 0.2558], ["H", 0.0, 0.8333, 0.2558], ["H", 0.0, 0.3333, 0.2558], ["O", 0.1672, 0.3459, 0.9622], ["Tb", 0.6683, 0.1671, 0.6554], ["O", 0.7093, 0.0666, 0.8545], ["Tb", 0.3562, 0.4846, 0.9362], ["O", 0.3382, 0.1771, 0.6337], ["O", 0.4727, 0.3247, 0.8357], ["O", 0.2094, 0.4827, 0.7473], ["Tb", 0.0067, 0.3701, 0.7166], ["O", 0.1125, 0.6055, 0.7016], ["Tb", 0.8868, 0.3561, 0.9374], ["O", 0.6765, 0.3351, 0.6288], ["O", 0.5864, 0.1572, 0.7415], ["O", 0.8611, 0.4386, 0.7387], ["O", 0.8357, 0.6341, 0.9055], ["Tb", 0.5129, 0.745, 0.6632], ["O", 0.434, 0.82, 0.8461], ["O", 0.7578, 0.8487, 0.8342], ["O", 0.7649, 0.5908, 0.8394], ["Tb", 0.9127, 0.5182, 0.8227], ["Tb", 0.0441, 0.0495, 0.7304], ["O", 0.5265, 0.5165, 0.9653], ["O", 0.6407, 0.0491, 0.7957], ["O", 0.5503, 0.8199, 0.7492], ["Tb", 0.1386, 0.6512, 0.6548], ["O", 0.7465, 0.6015, 0.6921], ["O", 0.6865, 0.7018, 0.7807], ["Sc", 0.6784, 0.1587, 0.8893], ["O", 0.1603, 0.3345, 0.6312], ["O", 0.1312, 0.2686, 0.7022], ["Tb", 0.8138, 0.0022, 0.9358], ["O", 0.9836, 0.4851, 0.6306], ["O", 0.6926, 0.3534, 0.7976], ["O", 0.9193, 0.8079, 0.741], ["O", 0.495, 0.4054, 0.9126], ["O", 0.089, 0.9357, 0.8431], ["O", 0.7371, 0.8718, 0.6946], ["Tb", 0.5744, 0.1566, 0.8278], ["Tb", 0.1991, 0.4217, 0.7928], ["Tb", 0.3397, 0.0419, 0.7611], ["O", 0.8195, 0.6488, 0.6312], ["O", 0.6707, 0.3465, 0.9648], ["Tb", 0.673, 0.6925, 0.73], ["O", 0.8217, 0.889, 0.8978], ["Sc", 0.0059, 0.6756, 0.7427], ["O", 0.2248, 0.8226, 0.7461], ["O", 0.3891, 0.6464, 0.8994], ["O", 0.396, 0.5919, 0.8117], ["Tb", 0.3354, 0.7122, 0.7264], ["Tb", 0.9339, 0.2378, 0.8518], ["O", 0.9677, 0.3503, 0.8067], ["Tb", 0.622, 0.4625, 0.6565], ["Tb", 0.918, 0.8314, 0.7936], ["O", 0.663, 0.8379, 0.9638], ["Tb", 0.2426, 0.1613, 0.821], ["O", 0.598, 0.9694, 0.9114], ["O", 0.9774, 0.6693, 0.7856], ["O", 0.2902, 0.143, 0.7241], ["O", 0.3273, 0.3224, 0.7811], ["Tb", 0.2965, 0.0644, 0.6733], ["O", 0.1099, 0.035, 0.7786], ["O", 0.99, 1.0, 0.6307], ["Sc", 0.6525, 0.3514, 0.7226], ["O", 0.1236, 0.637, 0.8489], ["Tb", 0.8851, 0.7898, 0.8651], ["O", 0.2171, 0.8636, 0.9051], ["Tb", 0.4692, 0.1839, 0.932], ["O", 0.3529, 0.0367, 0.8109], ["O", 0.6877, 0.8347, 0.6321], ["O", 0.1663, 0.8478, 0.6348], ["O", 0.8381, 0.6689, 0.965], ["O", 0.4793, 0.1254, 0.8767], ["Tb", 0.7884, 0.2419, 0.7735], ["O", 0.1665, 0.3206, 0.8402], ["O", 0.7823, 0.3363, 0.8559], ["O", 0.3339, 0.1831, 0.9641], ["O", 0.8377, 0.1631, 0.6297], ["O", 0.0687, 0.9897, 0.6845], ["Tb", 0.566, 0.4691, 0.7963], ["O", 0.8332, 0.1766, 0.9651], ["Tb", 0.2922, 0.5845, 0.8548], ["Tb", 0.8689, 0.82, 0.6635], ["O", 0.3277, 0.6698, 0.6327], ["O", 0.4888, 0.0171, 0.9626], ["O", 0.4626, 0.8857, 0.6918], ["O", 0.5499, 0.2605, 0.6838], ["O", 0.5656, 0.453, 0.7434], ["Tb", 0.3367, 0.3783, 0.7287], ["O", 0.8987, 0.224, 0.9013], ["O", 0.6959, 0.3301, 0.913], ["O", 0.0102, 0.5275, 0.9651], ["O", 0.8929, 0.147, 0.7445], ["O", 0.4976, 0.529, 0.6317], ["Tb", 0.3724, 0.8243, 0.9324], ["O", 0.3395, 0.6581, 0.9635], ["O", 0.446, 0.5926, 0.7032], ["O", 0.9901, 0.9816, 0.9615], ["Sc", 0.6884, 0.5172, 0.9378], ["Tb", 0.0131, 0.1776, 0.6592], ["Tb", 0.6288, 0.416, 0.872], ["O", 0.1857, 0.8336, 0.9645], ["Tb", 0.2647, 0.8849, 0.8572], ["O", 0.8294, 0.2039, 0.6888], ["Tb", 0.6205, 0.8535, 0.8734], ["Tb", 0.0201, 0.8124, 0.9355], ["O", 0.4977, 0.9915, 0.6321], ["Tb", 0.6719, 0.0119, 0.7197], ["Tb", 0.5778, 0.8193, 0.7999]]}, "structure_after_r2scan": {"lattice_angstrom": [[9.228, 5.328, 0.0], [-9.228, 5.328, 0.0], [0.0, 0.0, 46.023]], "sites_fractional": [["Si", 0.9949, 0.494, 0.5951], ["Si", 0.1653, 0.8332, 0.5971], ["Si", 0.9985, 0.9963, 0.5956], ["Si", 0.1665, 0.3354, 0.5957], ["Si", 0.3324, 0.6652, 0.596], ["Si", 0.3323, 0.1684, 0.5975], ["Si", 0.4986, 0.5039, 0.5959], ["Si", 0.671, 0.8341, 0.5962], ["Si", 0.4941, 0.9965, 0.5967], ["Si", 0.6681, 0.3309, 0.5937], ["Si", 0.8273, 0.6582, 0.5953], ["Si", 0.8372, 0.1649, 0.5933], ["C", 0.1652, 0.6659, 0.5831], ["C", 0.3306, 0.0002, 0.583], ["C", 0.1659, 0.166, 0.5829], ["C", 0.3325, 0.5005, 0.5819], ["C", 0.5002, 0.8326, 0.5832], ["C", 0.4995, 0.3344, 0.5831], ["C", 0.6659, 0.6663, 0.5816], ["C", 0.8345, 0.9976, 0.5811], ["C", 0.6647, 0.1615, 0.582], ["C", 0.8322, 0.4971, 0.5807], ["C", 0.9976, 0.8287, 0.583], ["C", 0.0006, 0.333, 0.5807], ["Si", 0.1664, 0.6667, 0.5413], ["Si", 0.3325, 1.0, 0.5414], ["Si", 0.1666, 0.1665, 0.5413], ["Si", 0.3332, 0.5002, 0.5409], ["Si", 0.5002, 0.8332, 0.5414], ["Si", 0.4994, 0.3336, 0.5413], ["Si", 0.6664, 0.6667, 0.5408], ["Si", 0.8335, 0.9991, 0.5405], ["Si", 0.6659, 0.1651, 0.5407], ["Si", 0.8333, 0.4997, 0.5403], ["Si", 0.9996, 0.8324, 0.5413], ["Si", 0.0004, 0.3335, 0.5403], ["C", 0.1667, 0.5, 0.5272], ["C", 0.3333, 0.8333, 0.5272], ["C", 0.1667, 1.0, 0.5272], ["C", 0.3333, 0.3333, 0.5272], ["C", 0.5, 0.6667, 0.5272], ["C", 0.5, 0.1667, 0.5272], ["C", 0.6667, 0.5, 0.5272], ["C", 0.8333, 0.8333, 0.5272], ["C", 0.6667, 1.0, 0.5272], ["C", 0.8333, 0.3333, 0.5272], ["C", 0.0, 0.6667, 0.5272], ["C", 0.0, 0.1667, 0.5272], ["Si", 0.1667, 0.5, 0.486], ["Si", 0.3333, 0.8333, 0.486], ["Si", 0.1667, 1.0, 0.486], ["Si", 0.3333, 0.3333, 0.486], ["Si", 0.5, 0.6667, 0.486], ["Si", 0.5, 0.1667, 0.486], ["Si", 0.6667, 0.5, 0.486], ["Si", 0.8333, 0.8333, 0.486], ["Si", 0.6667, 1.0, 0.486], ["Si", 0.8333, 0.3333, 0.486], ["Si", 0.0, 0.6667, 0.486], ["Si", 0.0, 0.1667, 0.486], ["C", 0.1667, 0.6667, 0.4723], ["C", 0.3333, 0.0, 0.4723], ["C", 0.1667, 0.1667, 0.4723], ["C", 0.3333, 0.5, 0.4723], ["C", 0.5, 0.8333, 0.4723], ["C", 0.5, 0.3333, 0.4723], ["C", 0.6667, 0.6667, 0.4723], ["C", 0.8333, 0.0, 0.4723], ["C", 0.6667, 0.1667, 0.4723], ["C", 0.8333, 0.5, 0.4723], ["C", 0.0, 0.8333, 0.4723], ["C", 0.0, 0.3333, 0.4723], ["Si", 0.1667, 0.6667, 0.4313], ["Si", 0.3333, 0.0, 0.4313], ["Si", 0.1667, 0.1667, 0.4313], ["Si", 0.3333, 0.5, 0.4313], ["Si", 0.5, 0.8333, 0.4313], ["Si", 0.5, 0.3333, 0.4313], ["Si", 0.6667, 0.6667, 0.4313], ["Si", 0.8333, 0.0, 0.4313], ["Si", 0.6667, 0.1667, 0.4313], ["Si", 0.8333, 0.5, 0.4313], ["Si", 0.0, 0.8333, 0.4313], ["Si", 0.0, 0.3333, 0.4313], ["C", 1.0, 0.5, 0.4178], ["C", 0.1667, 0.8333, 0.4178], ["C", 0.0, 0.0, 0.4178], ["C", 0.1667, 0.3333, 0.4178], ["C", 0.3333, 0.6667, 0.4178], ["C", 0.3333, 0.1667, 0.4178], ["C", 0.5, 0.5, 0.4178], ["C", 0.6667, 0.8333, 0.4178], ["C", 0.5, 1.0, 0.4178], ["C", 0.6667, 0.3333, 0.4178], ["C", 0.8333, 0.6667, 0.4178], ["C", 0.8333, 0.1667, 0.4178], ["Si", 1.0, 0.5, 0.3766], ["Si", 0.1667, 0.8333, 0.3766], ["Si", 0.0, 0.0, 0.3766], ["Si", 0.1667, 0.3333, 0.3766], ["Si", 0.3333, 0.6667, 0.3766], ["Si", 0.3333, 0.1667, 0.3766], ["Si", 0.5, 0.5, 0.3766], ["Si", 0.6667, 0.8333, 0.3766], ["Si", 0.5, 1.0, 0.3766], ["Si", 0.6667, 0.3333, 0.3766], ["Si", 0.8333, 0.6667, 0.3766], ["Si", 0.8333, 0.1667, 0.3766], ["C", 0.1667, 0.6667, 0.3629], ["C", 0.3333, 0.0, 0.3629], ["C", 0.1667, 0.1667, 0.3629], ["C", 0.3333, 0.5, 0.3629], ["C", 0.5, 0.8333, 0.3629], ["C", 0.5, 0.3333, 0.3629], ["C", 0.6667, 0.6667, 0.3629], ["C", 0.8333, 0.0, 0.3629], ["C", 0.6667, 0.1667, 0.3629], ["C", 0.8333, 0.5, 0.3629], ["C", 0.0, 0.8333, 0.3629], ["C", 0.0, 0.3333, 0.3629], ["H", 0.1667, 0.6667, 0.3397], ["H", 0.3333, 0.0, 0.3397], ["H", 0.1667, 0.1667, 0.3397], ["H", 0.3333, 0.5, 0.3397], ["H", 0.5, 0.8333, 0.3397], ["H", 0.5, 0.3333, 0.3397], ["H", 0.6667, 0.6667, 0.3397], ["H", 0.8333, 0.0, 0.3397], ["H", 0.6667, 0.1667, 0.3397], ["H", 0.8333, 0.5, 0.3397], ["H", 0.0, 0.8333, 0.3397], ["H", 0.0, 0.3333, 0.3397], ["Si", 0.9996, 0.5083, 0.0], ["Si", 0.1738, 0.835, 0.9996], ["Si", 0.0014, 0.9967, 0.9981], ["Si", 0.1622, 0.3336, 0.9978], ["Si", 0.3339, 0.6621, 0.9994], ["Si", 0.3327, 0.1722, 0.9989], ["Si", 0.5093, 0.5035, 0.0014], ["Si", 0.6638, 0.8321, 0.9995], ["Si", 0.4981, 0.0016, 0.9994], ["Si", 0.6646, 0.3334, 0.002], ["Si", 0.8351, 0.6695, 0.0009], ["Si", 0.8325, 0.1679, 0.0005], ["C", 0.1703, 0.6678, 0.0135], ["C", 0.3342, 0.0047, 0.0131], ["C", 0.1636, 0.1674, 0.0119], ["C", 0.3346, 0.4968, 0.0125], ["C", 0.4976, 0.8334, 0.0129], ["C", 0.4991, 0.3336, 0.0147], ["C", 0.6703, 0.6711, 0.0146], ["C", 0.8348, 0.0002, 0.0125], ["C", 0.6659, 0.1658, 0.0137], ["C", 0.8319, 0.5016, 0.0143], ["C", 0.0046, 0.834, 0.0131], ["C", 0.9994, 0.3374, 0.0127], ["Si", 0.1676, 0.667, 0.0545], ["Si", 0.3334, 0.001, 0.0543], ["Si", 0.1658, 0.1667, 0.0538], ["Si", 0.3332, 0.4989, 0.0542], ["Si", 0.4991, 0.8332, 0.0542], ["Si", 0.4993, 0.333, 0.0551], ["Si", 0.6674, 0.6675, 0.055], ["Si", 0.8339, 0.9998, 0.0541], ["Si", 0.6661, 0.166, 0.0547], ["Si", 0.833, 0.5003, 0.055], ["Si", 0.0011, 0.8337, 0.0544], ["Si", 0.0001, 0.3342, 0.0542], ["C", 0.1667, 0.5, 0.0683], ["C", 0.3333, 0.8333, 0.0683], ["C", 0.1667, 1.0, 0.0683], ["C", 0.3333, 0.3333, 0.0683], ["C", 0.5, 0.6667, 0.0683], ["C", 0.5, 0.1667, 0.0683], ["C", 0.6667, 0.5, 0.0683], ["C", 0.8333, 0.8333, 0.0683], ["C", 0.6667, 1.0, 0.0683], ["C", 0.8333, 0.3333, 0.0683], ["C", 0.0, 0.6667, 0.0683], ["C", 0.0, 0.1667, 0.0683], ["Si", 0.1667, 0.5, 0.1094], ["Si", 0.3333, 0.8333, 0.1094], ["Si", 0.1667, 1.0, 0.1094], ["Si", 0.3333, 0.3333, 0.1094], ["Si", 0.5, 0.6667, 0.1094], ["Si", 0.5, 0.1667, 0.1094], ["Si", 0.6667, 0.5, 0.1094], ["Si", 0.8333, 0.8333, 0.1094], ["Si", 0.6667, 1.0, 0.1094], ["Si", 0.8333, 0.3333, 0.1094], ["Si", 0.0, 0.6667, 0.1094], ["Si", 0.0, 0.1667, 0.1094], ["C", 0.1667, 0.6667, 0.1231], ["C", 0.3333, 0.0, 0.1231], ["C", 0.1667, 0.1667, 0.1231], ["C", 0.3333, 0.5, 0.1231], ["C", 0.5, 0.8333, 0.1231], ["C", 0.5, 0.3333, 0.1231], ["C", 0.6667, 0.6667, 0.1231], ["C", 0.8333, 0.0, 0.1231], ["C", 0.6667, 0.1667, 0.1231], ["C", 0.8333, 0.5, 0.1231], ["C", 0.0, 0.8333, 0.1231], ["C", 0.0, 0.3333, 0.1231], ["Si", 0.1667, 0.6667, 0.1641], ["Si", 0.3333, 0.0, 0.1641], ["Si", 0.1667, 0.1667, 0.1641], ["Si", 0.3333, 0.5, 0.1641], ["Si", 0.5, 0.8333, 0.1641], ["Si", 0.5, 0.3333, 0.1641], ["Si", 0.6667, 0.6667, 0.1641], ["Si", 0.8333, 0.0, 0.1641], ["Si", 0.6667, 0.1667, 0.1641], ["Si", 0.8333, 0.5, 0.1641], ["Si", 0.0, 0.8333, 0.1641], ["Si", 0.0, 0.3333, 0.1641], ["C", 1.0, 0.5, 0.1777], ["C", 0.1667, 0.8333, 0.1777], ["C", 0.0, 0.0, 0.1777], ["C", 0.1667, 0.3333, 0.1777], ["C", 0.3333, 0.6667, 0.1777], ["C", 0.3333, 0.1667, 0.1777], ["C", 0.5, 0.5, 0.1777], ["C", 0.6667, 0.8333, 0.1777], ["C", 0.5, 1.0, 0.1777], ["C", 0.6667, 0.3333, 0.1777], ["C", 0.8333, 0.6667, 0.1777], ["C", 0.8333, 0.1667, 0.1777], ["Si", 1.0, 0.5, 0.2188], ["Si", 0.1667, 0.8333, 0.2188], ["Si", 0.0, 0.0, 0.2188], ["Si", 0.1667, 0.3333, 0.2188], ["Si", 0.3333, 0.6667, 0.2188], ["Si", 0.3333, 0.1667, 0.2188], ["Si", 0.5, 0.5, 0.2188], ["Si", 0.6667, 0.8333, 0.2188], ["Si", 0.5, 1.0, 0.2188], ["Si", 0.6667, 0.3333, 0.2188], ["Si", 0.8333, 0.6667, 0.2188], ["Si", 0.8333, 0.1667, 0.2188], ["C", 0.1667, 0.6667, 0.2325], ["C", 0.3333, 0.0, 0.2325], ["C", 0.1667, 0.1667, 0.2325], ["C", 0.3333, 0.5, 0.2325], ["C", 0.5, 0.8333, 0.2325], ["C", 0.5, 0.3333, 0.2325], ["C", 0.6667, 0.6667, 0.2325], ["C", 0.8333, 0.0, 0.2325], ["C", 0.6667, 0.1667, 0.2325], ["C", 0.8333, 0.5, 0.2325], ["C", 0.0, 0.8333, 0.2325], ["C", 0.0, 0.3333, 0.2325], ["H", 0.1667, 0.6667, 0.2558], ["H", 0.3333, 0.0, 0.2558], ["H", 0.1667, 0.1667, 0.2558], ["H", 0.3333, 0.5, 0.2558], ["H", 0.5, 0.8333, 0.2558], ["H", 0.5, 0.3333, 0.2558], ["H", 0.6667, 0.6667, 0.2558], ["H", 0.8333, 0.0, 0.2558], ["H", 0.6667, 0.1667, 0.2558], ["H", 0.8333, 0.5, 0.2558], ["H", 0.0, 0.8333, 0.2558], ["H", 0.0, 0.3333, 0.2558], ["O", 0.1532, 0.3419, 0.9615], ["Tb", 0.6797, 0.1568, 0.6547], ["O", 0.7073, 0.0355, 0.8573], ["Tb", 0.3656, 0.4634, 0.9377], ["O", 0.3339, 0.1728, 0.6335], ["O", 0.4807, 0.2874, 0.8366], ["O", 0.2251, 0.443, 0.7468], ["Tb", 0.0174, 0.3284, 0.7183], ["O", 0.1219, 0.5673, 0.7027], ["Tb", 0.9524, 0.3536, 0.9371], ["O", 0.6777, 0.3266, 0.6292], ["O", 0.5974, 0.1206, 0.7409], ["O", 0.8711, 0.3997, 0.7393], ["O", 0.8373, 0.6122, 0.9044], ["Tb", 0.514, 0.7056, 0.6616], ["O", 0.4319, 0.7782, 0.8469], ["O", 0.7354, 0.8011, 0.8384], ["O", 0.7717, 0.5555, 0.8379], ["Tb", 0.9161, 0.4744, 0.8224], ["Tb", 0.0625, 0.0057, 0.7291], ["O", 0.538, 0.514, 0.966], ["O", 0.6365, 0.0082, 0.7974], ["O", 0.5645, 0.7836, 0.7485], ["Tb", 0.143, 0.6397, 0.6565], ["O", 0.767, 0.5736, 0.6921], ["O", 0.7026, 0.6723, 0.7817], ["Sc", 0.7008, 0.1457, 0.8932], ["O", 0.1656, 0.3419, 0.631], ["O", 0.1393, 0.2223, 0.7013], ["Tb", 0.8181, 0.9856, 0.9375], ["O", 0.9863, 0.4854, 0.6305], ["O", 0.6969, 0.3111, 0.7986], ["O", 0.9331, 0.7652, 0.7418], ["O", 0.5171, 0.3951, 0.9138], ["O", 0.0764, 0.8826, 0.8386], ["O", 0.7588, 0.8437, 0.6955], ["Tb", 0.5783, 0.1219, 0.8312], ["Tb", 0.2059, 0.3849, 0.7932], ["Tb", 0.3538, 0.0023, 0.7624], ["O", 0.8092, 0.6343, 0.6307], ["O", 0.6554, 0.3322, 0.9666], ["Tb", 0.6877, 0.6588, 0.7307], ["O", 0.8373, 0.8732, 0.8993], ["Sc", 0.0205, 0.6347, 0.7416], ["O", 0.2403, 0.7809, 0.7475], ["O", 0.3948, 0.6158, 0.9002], ["O", 0.4051, 0.5527, 0.8122], ["Tb", 0.3488, 0.6737, 0.7263], ["Tb", 0.9377, 0.1969, 0.8525], ["O", 0.9707, 0.3038, 0.8066], ["Tb", 0.6165, 0.4433, 0.6583], ["Tb", 0.9393, 0.7901, 0.793], ["O", 0.6567, 0.8274, 0.9645], ["Tb", 0.2511, 0.1257, 0.8209], ["O", 0.6019, 0.9507, 0.9136], ["O", 0.9936, 0.6254, 0.7848], ["O", 0.3047, 0.1073, 0.7262], ["O", 0.3363, 0.2857, 0.782], ["Tb", 0.3161, 0.031, 0.6674], ["O", 0.1294, 0.9951, 0.7775], ["O", 0.9941, 0.9893, 0.6316], ["Sc", 0.6651, 0.3168, 0.7231], ["O", 0.1282, 0.5821, 0.8479], ["Tb", 0.8797, 0.7576, 0.865], ["O", 0.2072, 0.825, 0.9021], ["Tb", 0.491, 0.1799, 0.9348], ["O", 0.3555, 0.9925, 0.814], ["O", 0.6842, 0.8366, 0.6319], ["O", 0.1676, 0.8344, 0.6337], ["O", 0.84, 0.6715, 0.965], ["O", 0.5127, 0.1353, 0.8825], ["Tb", 0.7889, 0.1954, 0.7743], ["O", 0.1743, 0.2816, 0.8402], ["O", 0.798, 0.3069, 0.8573], ["O", 0.3376, 0.1896, 0.9634], ["O", 0.8491, 0.1632, 0.6286], ["O", 0.0949, 0.92, 0.6865], ["Tb", 0.578, 0.4365, 0.7981], ["O", 0.8333, 0.1707, 0.9644], ["Tb", 0.3027, 0.5389, 0.8558], ["Tb", 0.889, 0.7995, 0.6642], ["O", 0.3312, 0.6661, 0.6324], ["O", 0.4896, 0.006, 0.9634], ["O", 0.4689, 0.8453, 0.6916], ["O", 0.5574, 0.2374, 0.6841], ["O", 0.5813, 0.4188, 0.7446], ["Tb", 0.3506, 0.3371, 0.7291], ["O", 0.9218, 0.1993, 0.9009], ["O", 0.7385, 0.3236, 0.9169], ["O", 0.9949, 0.5271, 0.9648], ["O", 0.9015, 0.1099, 0.7443], ["O", 0.4994, 0.5202, 0.6317], ["Tb", 0.3713, 0.8146, 0.9335], ["O", 0.335, 0.6449, 0.9634], ["O", 0.4659, 0.5501, 0.7016], ["O", 0.9965, 0.9775, 0.962], ["Sc", 0.7067, 0.5026, 0.9394], ["Tb", 0.0235, 0.1728, 0.6573], ["Tb", 0.6444, 0.389, 0.8746], ["O", 0.1889, 0.8331, 0.9638], ["Tb", 0.2474, 0.8222, 0.8542], ["O", 0.8391, 0.1777, 0.6882], ["Tb", 0.615, 0.8222, 0.8773], ["Tb", 0.0194, 0.8031, 0.9341], ["O", 0.4841, 0.998, 0.6328], ["Tb", 0.6829, 0.9763, 0.7186], ["Tb", 0.5845, 0.7803, 0.8019]]}, "definitions": "The barrier for holes is the channel's valence edge less the insulator's, and that for electrons is the insulator's conduction edge less the channel's. By our own rule, the glass's valence edge passes over one filled level for every 20 anions, which in oxides usually puts it 0.2 to 0.7 eV under the highest, and with nitrogen can put it further. Its conduction edge passes over up to as many empty levels that are spread over fewer than ten atoms.", "run_times": ["r²SCAN and HSE06 on the channel's crystal in our DFT code (8 atoms): 8 s on 16 vCPUs (Intel Xeon).", "melt, quench and vibrations of the glass with PET-MAD, 6 runs (100 atoms): 1,042 to 1,573 s each on 4 vCPUs (AMD EPYC, Intel Xeon).", "r²SCAN relaxation of the glass in our DFT code, 6 runs (100 atoms): 205 to 774 s each on 16 vCPUs (Intel Xeon).", "levels of the glass in our DFT code, once with HSE06 and twice with dielectric-dependent PBE0, 6 runs (100 atoms): 378 to 716 s each on 16 vCPUs (Intel Xeon).", "melt and quench of the insulator on the channel with PET-MAD, 10 runs (275 atoms): 1,045 to 3,206 s each on 16 vCPUs (AMD EPYC, Intel Xeon).", "r²SCAN relaxation of the stack in our DFT code, 10 runs (371 atoms): 360 to 822 s each on 16 vCPUs (Intel Xeon)."]}